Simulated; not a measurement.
{"formula": "FeRhCu2", "space_group": "I-4m2", "property": "electric field gradients and quadrupole couplings", "method": {"name": "r²SCAN", "program": "dft", "known_error": "In our tests on 74 crystals, none a known magnet or with a U, 83 quadrupole couplings lay typically 10% from the measured ones, but small ones can be far off, and in four salts with nearly degenerate d orbitals Fe's Mössbauer splittings were mostly 1.6 to 3 times too large."}, "notes": ["The gradients are for atoms at rest. Vzz is the tensor's principal value of largest size. A coupling is the size of eQVzz/h, for the isotope's tabulated quadrupole moment Q (Stone, IAEA, INDC(NDS)-0833, 2021). A site's number counts its element's sites in the structure's order.", "The gradients are those of the magnetic state, whose order, uneven filling of the orbitals or slight distortion can give a site a gradient or an asymmetry that the structure's symmetry forbids. Where it makes a site's atoms differ, the largest is given. An NQR line leaves out the hyperfine field of that order, which would split it.", "The remaining notes are on the crystal's structure and ground state.", "r²SCAN puts the magnetic metals Cr, Fe and Co too low in energy beside many of their compounds, so one that has been made can seem unstable, most of all where that element is among its competing phases.", "r²SCAN can give a metal moments that are too large, or that the real one lacks, and can choose the wrong order."], "caution": "Some of these results are doubtful; see the notes after them.", "values": {"sites": {"Fe": {"Vzz_1e21_V_per_m2": -1.82, "asymmetry": 0.0}, "Rh": {"Vzz_1e21_V_per_m2": 0.52, "asymmetry": 0.0}, "Cu1": {"Vzz_1e21_V_per_m2": -1.8, "asymmetry": 0.0, "Vzz_axis": "along c", "isotope": "63Cu", "quadrupole_coupling_size_MHz": 9.59, "highest_NQR_line_MHz": 4.79}, "Cu2": {"Vzz_1e21_V_per_m2": 2.72, "asymmetry": 0.0, "Vzz_axis": "along c", "isotope": "63Cu", "quadrupole_coupling_size_MHz": 14.5, "highest_NQR_line_MHz": 7.24}}}, "structure": {"cell": {"a": 3.737, "c": 7.09}, "sites": [["Fe", "2a", 0, 0, 0], ["Rh", "2c", 0, 0.5, 0.25], ["Cu", "2b", 0, 0, 0.5], ["Cu", "2d", 0, 0.5, 0.75]], "relaxed_in": "r²SCAN", "starting_structure": "a calculated one from the Alexandria database"}, "ground_state": {"method": "r²SCAN", "program": "dft", "energy_above_hull_meV_per_atom": 89, "magnetic_order": "ferromagnetic"}, "notes_on_the_results": {"notes": ["By Löwdin's projections, Cu1's d orbitals hold 9.74 electrons, and dxy + dx²−y² − (dxz + dyz)/2 − dz² is −0.01, with z along the axis of Vzz; Cu2's d orbitals hold 9.72 electrons, and dxy + dx²−y² − (dxz + dyz)/2 − dz² is −0.01, with z along the axis of Vzz. These counts move charge from anions to cations, so they compare only between sites with like neighbours, and to about 0.03 electron. A positive imbalance makes Vzz more positive, but uneven p orbitals, which aren't counted, often outweigh it.", "At Fe and Rh, a coarser mesh of k-points may change the gradient by up to a quarter, or by 0.04 × 10²¹ V/m² where it is small."]}, "run_times": {"this_property": ["r²SCAN single point with electric field gradients, 2 runs (4 atoms, spin-polarised): 75 s (8,192 k-points) and 2.9 min (21,296 k-points) on 16 vCPUs (AMD EPYC).", "r²SCAN single point (4 atoms, 4,500 k-points, spin-polarised): 2.7 min on 4 vCPUs (AMD EPYC).", "Together these used 77 vCPU-minutes."]}}